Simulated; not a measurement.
{"fragment": "CCHCO", "formula": "C3HO", "face": "Rh(211)", "about": "Part of a network of reactions for the thermal atomic layer deposition of Rh on itself. The slab was cut from the crystal at rev-vdW-DF2's lattice (a = 3.811 Å), and is 8.4 Å thick, with its lowest 50% of atoms held. It has (111) terraces three atoms wide, between (100) steps. In rev-vdW-DF2's tests of this slab with Cl, CO and an adatom, a finer k-mesh than the energies' moved an energy of adsorption by up to 0.02 eV (1.3%), a wider cell (where the site was the same) by 0.006 eV (0.4%), and more held layers by 0.03 eV (1.7%), where the percentages are of those energies' mean size. The clean slab has no moment in rev-vdW-DF2, but r²SCAN+rVV10 has a magnetic state that is 2 meV an atom lower, which isn't used.", "method": "Plane-wave PAW DFT. rev-vdW-DF2 made the structures and vibrations, from starts that learned potentials proposed, and r²SCAN+rVV10, optB88-vdW and RPBE are single points on those structures. optB88-vdW is close kin to rev-vdW-DF2, so their agreement shows little, and RPBE has no dispersion, so it binds large fragments too weakly. A star marks what is adsorbed. Each fragment is alone in its cell on a clean face, where a film that grows is crowded and rough. Energies are electronic, with no zero-point energy unless they say so. The slab is Rh72, with its lowest 36 atoms held, in a cell of 1.07 nm² by 25 Å, with a dipole correction. Its k-mesh is 2×2 shifted for structures and 3×3 for energies, which are extrapolated from a Gaussian smearing of 0.2 eV. Each energy had a search for lower electronic states. rev-vdW-DF2's also tested for a magnet, and the other methods have spin only where it found one. Free molecules and solids were relaxed in rev-vdW-DF2 too, in cells and meshes of their own, and each method has one cutoff for them and the slab. Atoms count as bonded within 1.22 times the sum of their covalent radii plus 0.1 Å, and hollows of different stacking aren't told apart. Wavenumbers are with the slab held still, so by the reduced mass the stretch of a bond to one of its atoms is too low, by up to about half where that atom is much the lighter.", "search": "The learned potential PET-MAD relaxed 112 starts, which were made by docking it at random sites. It then tried 64 changes to the lowest. Another learned potential relaxed 144 more starts. DFT relaxed 5 of the proposed structures.", "known_errors": ["Against 9 binding energies of H, O and small molecules on Ru, Rh and Ir, derived from measurements, the mean absolute error was 0.33 eV (29% of the mean size) in rev-vdW-DF2, 0.49 (43%) in r²SCAN+rVV10, 0.33 (29%) in optB88-vdW and 0.29 (25%) in RPBE. In rev-vdW-DF2, all of them were too strong. RPBE's error is mostly that of NH₃ and two alkanes, which it binds too weakly or not at all. In rev-vdW-DF2, 7 differences between them of over 0.2 eV (0.61 on average) were 25% off, and 100% had the right sign. So rev-vdW-DF2 missed our pass mark (0.2 eV and 25%, with differences under 50% off and 85% right in sign). Trends between faces are barely tested. No measured case had a halogen, a precursor or a large ligand, or was on Mo or a compound.", "A random 75 early fragments were searched again, about three times as hard and from another seed. In rev-vdW-DF2 that found a state over 0.1 eV lower (3% of a mean formation energy) in 6 of them, by at most 0.8 eV. The larger ones among them had had about 50 to 65 starts on PET-MAD, where later ones have 112."], "formation_energy_eV": {"reaction": "3 CH4(g) + H2O(g) → CCHCO* + 6.5 H2(g)", "rev-vdW-DF2": 3.14, "r²SCAN+rVV10": 3.47, "optB88-vdW": 3.19, "RPBE": 4.33, "range": "1.19 eV, 34% of their mean size (0.33 eV without RPBE)", "signs": "agree"}, "in_rev-vdW-DF2": {"bonded": "C to 3 Rh; C to 1 Rh; C to 2 Rh", "bonds_to_the_slab_Å": {"C1–Rh(s)": [1.98, 2.0, 2.02], "C2–Rh(s)": [2.25], "C4–Rh(s)": [2.01, 2.4]}, "own_bonds_Å": {"C1–C2": 1.44, "C2–H3": 1.1, "C2–C4": 1.47, "C4–O5": 1.21}, "bader_charge_e": -0.53, "bader_charges_e": {"C1": -0.31, "C2": -0.07, "H3": 0.09, "C4": 0.79, "O5": -1.03}, "work_function_eV": {"clean": 5.15, "with_it": 5.49}, "d_band_centre_of_the_bonded_atoms_when_clean_eV": -1.76, "largest_move_of_a_slab_atom_Å": 0.13, "wavenumbers_cm-1": "64 171 218 289 377 405 462 519 620 784 952 1110 1246 1645 3002", "poses_and_their_eV_above_it_on_the_structures_mesh": [["C to 3 Rh; C to 1 Rh; C to 2 Rh", 0.0], ["C to 3 Rh; C to 1 Rh; C to 2 Rh; O to 1 Rh", 0.27], ["C to 3 Rh; C to 1 Rh", 0.44], ["C to 4 Rh; C to 1 Rh (×2)", 0.53]], "structure_Å": "C1 0.00 0.00 0.10; C2 -0.82 -0.37 1.22; H3 -1.08 0.39 1.97; C4 -0.85 -1.77 1.63; O5 -1.02 -2.29 2.72; Rh(s) 0.88 -1.19 -1.25; Rh(s) -1.23 0.57 -1.40; Rh(s) 1.22 1.39 -0.59; Rh(s) -2.58 -1.17 0.09; Rh(s) -0.58 -2.99 0.06"}, "run_times": ["a search for a fragment's poses with the learned potential PET-MAD (77 atoms): 589 s on 16 vCPUs (AMD EPYC).", "relaxations with a learned potential, and not DFT (77 atoms): 21 s on one shared H100.", "rev-vdW-DF2 relaxation of a slab, 6 runs (72 to 77 atoms): 34 to 326 s each on 16 vCPUs (AMD EPYC, Intel Xeon).", "rev-vdW-DF2 single point on a slab, with a search for lower electronic states, 3 runs (72 to 77 atoms): 25 to 909 s each on 16 vCPUs (AMD EPYC, Intel Xeon).", "r²SCAN+rVV10 single point on a slab, with a search for lower electronic states, 2 runs (72 to 77 atoms): 122 to 239 s each on 16 vCPUs (AMD EPYC).", "optB88-vdW single point on a slab, with a search for lower electronic states, 2 runs (72 to 77 atoms): 38 to 187 s each on 16 vCPUs (AMD EPYC, Intel Xeon).", "RPBE single point on a slab, with a search for lower electronic states, 2 runs (72 to 77 atoms): 29 to 131 s each on 16 vCPUs (AMD EPYC, Intel Xeon).", "rev-vdW-DF2 force constants of an adsorbate by finite differences in the DFT code (77 atoms): 1,224 s on 16 vCPUs (Intel Xeon)."]}